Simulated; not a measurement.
{"formula": "Cu3V2O8", "space_group": "P-1", "property": "vacancy", "of": {"defect": "V vacancy", "charge": 0}, "method": {"name": "r²SCAN supercell, relaxed in a fixed cell", "program": "dft", "known_error": "In 25 pure metals the vacancy's energy was 0.3 eV from the measured one on average and up to 1.1 eV off, and five vacancies other than O's in compounds with a gap were 0.2 to 1.1 eV too low; no alloy or metallic compound was checked, and of magnetic compounds only two oxides, whose O vacancies were 0.3 and 0.9 eV too high."}, "notes": ["Those differ slightly, which adds to the error of any difference between the runs, and can by itself fail a check.", "It is in an antiferromagnetic supercell of 104 atoms that repeats every 10.8 Å.", "In the compound the chemical potential of V is at most its element's, and wherever it is lower, the vacancy costs less by as much.", "Only the neutral defect was calculated, though in a crystal with a gap a charged one may cost less.", "The remaining notes are on the crystal's structure and ground state.", "r²SCAN can choose the wrong magnetic order, or give one to a crystal that really has none."], "caution": "The crystal's structure or ground state is in some doubt; see the notes after the results.", "values": {"formation_energy_with_its_atom_put_in_its_element_eV": 11.69, "the_same_with_no_atom_moved_eV": 15.12, "element_as": "bcc V (space group Im-3m)", "change_of_net_moment_muB": 1.0}, "structure": {"cell": {"a": 5.079, "b": 5.415, "c": 6.501, "alpha": 69.46, "beta": 87.89, "gamma": 68.81}, "sites": [["Cu", "1a", 0, 0, 0], ["Cu", "2i", 0.2636, 0.1872, 0.329], ["V", "2i", 0.3668, 0.3421, 0.7853], ["O", "2i", 0.1374, 0.6698, 0.6518], ["O", "2i", 0.2282, 0.1975, 0.0325], ["O", "2i", 0.3106, 0.6444, 0.167], ["O", "2i", 0.3796, 0.1396, 0.6222]], "relaxed_in": "r²SCAN", "starting_structure": "a measured one from the Crystallography Open Database"}, "ground_state": {"method": "r²SCAN", "program": "dft", "energy_above_hull_meV_per_atom": 7, "magnetic_order": "antiferromagnetic"}, "notes_on_the_results": {"notes": ["Relaxing moves the nearest atoms: 4 O by between 0.74 Å inwards and 0.48 Å outwards. That counts only the distance from the site, and the whole move is up to 1.39 Å. The distances that shorten by 0.4 Å or more, to under 3.6 Å, are 1 O–O from 2.74 to 1.21 Å, 1 O–V from 2.75 to 2.11 Å, 1 Cu–O from 2.42 to 1.93 Å, 1 Cu–O from 3.12 to 1.95 Å, 1 Cu–V from 3.55 to 3.03 Å, 1 Cu–Cu from 4.22 to 3.41 Å and 16 more, which may include new bonds. One further Cu atom moves by 0.7 Å.", "The crystal's gap in r²SCAN is 1.13 eV, and the vacancy leaves 2.0 electrons in it, about 0.4 eV above the valence band, and 1.0 empty states in it, about 0.7 eV above the valence band. Further empty levels lie down to about 0.1 eV under the conduction band, and further filled levels lie up to about 0.3 eV above the valence band.", "A learned potential (PET-OMat) gave DFT its first guess. It also pushed the atoms around this vacancy to look for other minima, and the lowest that it reached in that way led DFT to a higher form. Six further starting structures for DFT had a new bond or two between the vacancy's anions. One of those gave the lowest form. Also relaxed: the same site from a pushed guess, 0.28 eV higher (its largest move is O's 1.16 Å, its shortest new contact is O–O at 1.29 Å and its highest filled level lies about 0.5 eV above the valence band); the same site from a starting structure with bonded anions, 0.37 eV higher (its largest move is O's 1.46 Å and its shortest new contact is O–O at 1.28 Å); the same site from a starting structure with bonded anions, 0.48 eV higher (its largest move is O's 1.35 Å, its shortest new contact is O–O at 1.26 Å and its highest filled level lies about 0.4 eV above the valence band); the same site from its first guess, 0.60 eV higher; the same site from a starting structure with bonded anions, 0.70 eV higher; the same site from the undistorted crystal, 1.99 eV higher; the same site from a starting structure with bonded anions, 2.06 eV higher.", "The remaining notes are on the crystal's structure and ground state.", "Another structure of this formula, a measured one (COD 9015127) in space group P2_1/c, lies 5 meV per atom below the crystal.", "Without a U, the gap in r²SCAN of a compound with moments on an open d shell can be several times too narrow."]}, "run_times": {"this_property": ["The learned potential PET-OMat, relaxations of a supercell with a vacancy (103 atoms, 1 defect position): 2.4 min on 16 vCPUs (Intel Xeon).", "r²SCAN relaxation in a fixed cell, 9 runs (8 k-points, spin-polarised): from 2.5 min (103 atoms, 7 steps) to 14 min (103 atoms, 18 steps) on 16 vCPUs (AMD EPYC), summing to 67 min.", "r²SCAN relaxation in a fixed cell, with its SCF unconverged (103 atoms, 8 k-points, spin-polarised): 23 min on 16 vCPUs (AMD EPYC).", "r²SCAN relaxation in a fixed cell (103 atoms, 8 k-points, spin-polarised, 24 steps): 4.4 h on 32 vCPUs (AMD EPYC).", "r²SCAN single point, 8 runs (spin-polarised): from 10 s (26 atoms, 72 k-points) to 4.8 min (103 atoms, 8 k-points) on 16 vCPUs (AMD EPYC), summing to 21 min.", "r²SCAN single point (103 atoms, 8 k-points, spin-polarised): 8.5 min on 16 vCPUs (AMD EPYC).", "Together these used 172 vCPU-hours.", "Its runs, timed or not, include those on the perfect crystal, but not any shared ones behind its element's energy."]}}